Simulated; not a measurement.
{"formula": "Ti5N2", "space_group": "C2/c", "property": "orbital make-up of the electronic states", "method": {"name": "r²SCAN, with Löwdin's projections of the states", "program": "our DFT code", "known_error": "In our tests on 61 crystals, our DFT code and VASP agreed within 0.05 eV on a centre and 1 point on a share nine times in ten, but another choice of orbitals often changes a share by 10 to 60% of itself, and typically moves a centre by 0.1 eV, or by 0.3 for an early metal's d and 0.7 for a metal's p."}, "notes": ["Our DFT code projects the states on free atoms' orbitals, made orthogonal by Löwdin's method, and our own script averages over energy, so counts and shares are approximate.", "A shell's centre is the mean energy of the middle 80% of its filled states, over all its element's atoms, and its marks are the means around their 10% and 90% points. Its count includes its share of the bonds, so a formally empty shell has one too.", "What a shell has below the lowest energy that is counted, as in the 2s bands of N, O and F, is left out, so its count can be short.", "Energies are from the Fermi level, and states are counted down to −12 eV. A shell may have gaps between its marks, so its centre is a mean and needn't be a level. Weight in a distant band can pull a mark far out, and the centre too.", "Densities of states are of both spins, and are converged to about 5%, except beside narrow peaks and in dips. Those at the Fermi level are averaged over about 0.1 eV, so beside a steep edge they take in its tail.", "The rest of the states lies in shells that aren't named, such as most elements' outer s, or in no orbital, as between the atoms. Most metals' empty p shells aren't projected on, so their neighbours' counts and shares take in part of that weight."], "structure": {"cell": {"a": 13.258, "b": 4.987, "c": 5.729, "beta": 104.01}, "sites": [["Ti", "4e", 0, 0.0706, 0.25], ["Ti", "8f", 0.1016, 0.4411, 0.9805], ["Ti", "8f", 0.2062, 0.0654, 0.6342], ["N", "8f", 0.1488, 0.2423, 0.3029]], "relaxed_in": "r²SCAN", "starting_structure": "a calculated one from the Alexandria database"}, "values": {"filled_shells": {"Ti 3d": {"electrons_per_atom": 2.8, "centre_eV": -1.69, "lower_mark_eV": -5.4, "upper_mark_eV": -0.3}, "N 2p": {"electrons_per_atom": 4.2, "centre_eV": -5.18, "lower_mark_eV": -6.2, "upper_mark_eV": -3.9}}, "states_at_the_fermi_level_per_eV_per_atom": 0.52, "mean_states_per_eV_per_atom_in_ranges_from_the_fermi_level": {"−1.5 to 0 eV": 0.94, "−0.3 to 0 eV": 0.66, "0 to 0.3 eV": 0.48, "0 to 1.5 eV": 0.7}, "shares_at_the_fermi_level_percent": {"Ti 3d": 91, "N 2p": 3, "the rest": 6}, "states_at_the_fermi_level_per_eV_per_atom_of_its_element": {"Ti 3d": 0.67, "N 2p": 0.051}}, "ground_state": {"method": "r²SCAN", "program": "our DFT code", "energy_above_hull_meV_per_atom": 30, "magnetic_order": "none"}, "notes_on_the_results": {"notes": ["Within 1.5 eV of the Fermi level the density of states, per eV and atom and averaged over about 0.1 eV, is highest (1.17) at −0.80 eV. It stays above half of that from −1.93 to −0.08 eV. Within 1.5 eV of the Fermi level it is lowest (0.47) at +0.15 eV."]}, "run_times": {"this_property": ["Our DFT code, r²SCAN single point with density of states (14 atoms, 448 k-points, 2,352-point k-mesh for the density of states): 67 s on 16 vCPUs (AMD EPYC)."]}}